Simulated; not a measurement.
{"formula": "Ba3SrTa2O9", "space_group": "P6_3/m", "property": "electric field gradients and quadrupole couplings", "method": {"name": "r²SCAN", "program": "dft", "known_error": "In our tests on 74 crystals, 83 quadrupole couplings of various elements lay typically 10% from the measured ones, and within 25% four times in five, though small ones can be far off."}, "notes": ["The gradients are for atoms at rest. Vzz is the tensor's principal value of largest size. A coupling is the size of eQVzz/h, for the isotope's tabulated quadrupole moment Q (Stone, IAEA, INDC(NDS)-0833, 2021). A site's number counts its element's sites in the structure's order.", "Spin–orbit coupling is left out, which can move the gradients at and beside Ta. In our tests it moved some heavy elements' by next to nothing, and Bi's in Bi₂Se₃ by over half.", "The remaining notes are on the crystal's structure and ground state.", "In a wide-gap oxide of Ti, V, Nb, Ta, Mo or W, the gap in r²SCAN is typically 0 to 15% below the measured edge of absorption, by our tests."], "caution": "Some of these results are doubtful; see the notes after them.", "values": {"sites": {"Ba1": {"Vzz_1e21_V_per_m2": 5.35, "asymmetry": 0.0, "isotope": "137Ba", "quadrupole_coupling_size_MHz": 30.5, "highest_NQR_line_MHz": 15.3}, "Ba2": {"Vzz_1e21_V_per_m2": 12.1, "asymmetry": 0.0, "isotope": "137Ba", "quadrupole_coupling_size_MHz": 68.9, "highest_NQR_line_MHz": 34.5}, "Sr": {"Vzz_1e21_V_per_m2": -4.63, "asymmetry": 0.0, "isotope": "87Sr", "quadrupole_coupling_size_MHz": 34.2, "highest_NQR_line_MHz": 5.7}, "Ta": {"Vzz_1e21_V_per_m2": 14.4, "asymmetry": 0.0, "isotope": "181Ta", "quadrupole_coupling_size_MHz": 1101, "highest_NQR_line_MHz": 236}, "O1": {"Vzz_1e21_V_per_m2": -2.77, "asymmetry": 0.9, "Vzz_axis": "at right angles to c", "isotope": "17O", "quadrupole_coupling_size_MHz": 1.71, "highest_NQR_line_MHz": 0.461}, "O2": {"Vzz_1e21_V_per_m2": -1.58, "asymmetry": 0.46, "Vzz_axis": "towards a neighbouring Ta", "isotope": "17O", "quadrupole_coupling_size_MHz": 0.979, "highest_NQR_line_MHz": 0.283}}}, "structure": {"cell": {"a": 6.084, "c": 15.465}, "sites": [["Ba", "2a", 0, 0, 0.25], ["Ba", "4f", "1/3", "2/3", 0.1194], ["Sr", "2b", 0, 0, 0], ["Ta", "4f", "1/3", "2/3", 0.6544], ["O", "6h", 0.4758, 0.0452, 0.25], ["O", "12i", 0.1147, 0.3551, 0.5986]], "relaxed_in": "r²SCAN", "starting_structure": "a measured one from the Crystallography Open Database"}, "ground_state": {"method": "r²SCAN", "program": "dft", "energy_above_hull_meV_per_atom": 0, "magnetic_order": "none"}, "notes_on_the_results": {"notes": ["By Löwdin's projections, O1's p orbital along the axis of Vzz holds 1.72 electrons, and the two across it 1.65 each on average; O2's p orbital along the axis of Vzz holds 1.65 electrons, and the two across it 1.65 each on average. These counts move charge from anions to cations, so they compare only between sites with like neighbours, and to about 0.03 electron. In our tests an imbalance of under 0.2 electron followed the gradient poorly.", "Where the asymmetry is near 1, Vzz's sign and axis say little."]}, "run_times": {"this_property": ["r²SCAN single point with electric field gradients (30 atoms, 108 k-points): 9 s on 16 vCPUs (AMD EPYC).", "r²SCAN single point (30 atoms, 108 k-points): 13 s on 16 vCPUs (AMD EPYC).", "Together these used 5.9 vCPU-minutes."]}}